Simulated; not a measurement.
{"formula": "La3Ni2PdSn3", "space_group": "P-62m", "property": "orbital make-up of the electronic states", "method": {"name": "r²SCAN, with Löwdin's projections of the states", "program": "our DFT code", "known_error": "In our tests on 61 crystals, our DFT code and VASP agreed within 0.05 eV on a centre and 1 point on a share nine times in ten, but another choice of orbitals often changes a share by 10 to 60% of itself, and typically moves a centre by 0.1 eV, or by 0.3 for an early metal's d and 0.7 for a metal's p."}, "notes": ["Our DFT code projects the states on free atoms' orbitals, made orthogonal by Löwdin's method, and our own script averages over energy, so counts and shares are approximate.", "A shell's centre is the mean energy of the middle 80% of its filled states, over all its element's atoms, and its marks are the means around their 10% and 90% points. Its count includes its share of the bonds, so a formally empty shell has one too.", "Energies are from the Fermi level, and states are counted down to −12 eV, or −17 for La 5d, Sn 5s and Sn 5p. A shell may have gaps between its marks, so its centre is a mean and needn't be a level. Weight in a distant band can pull a mark far out, and the centre too.", "Densities of states are of both spins, and are converged to about 5%, except beside narrow peaks and in dips. Those at the Fermi level are averaged over about 0.1 eV, so beside a steep edge they take in its tail.", "The rest of the states lies in shells that aren't named, such as most elements' outer s, or in no orbital, as between the atoms. Most metals' empty p shells aren't projected on, so their neighbours' counts and shares take in part of that weight.", "The d shell of La is wide enough to take in part of the neighbours' states, so its weight in the filled states and at the Fermi level can be too high.", "The f shell of La is empty in the free atom, so its count is mixed in from other states, and its weight in the filled states and at the Fermi level depends much on the projection.", "These states are calculated without spin–orbit coupling, which would split Sn 5p."], "structure": {"cell": {"a": 7.496, "c": 4.22}, "sites": [["La", "3f", 0.419, 0, 0], ["Ni", "2d", "1/3", "2/3", 0.5], ["Pd", "1a", 0, 0, 0], ["Sn", "3g", 0.7467, 0, 0.5]], "relaxed_in": "r²SCAN", "starting_structure": "a calculated one from the Open Quantum Materials Database"}, "values": {"filled_shells": {"La 5d": {"electrons_per_atom": 2.3, "centre_eV": -2.38, "lower_mark_eV": -6.1, "upper_mark_eV": -0.6}, "La 4f": {"electrons_per_atom": 0.2, "centre_eV": -1.65, "lower_mark_eV": -3.8, "upper_mark_eV": -0.5}, "Ni 3d": {"electrons_per_atom": 8.9, "centre_eV": -1.79, "lower_mark_eV": -2.4, "upper_mark_eV": -1.1}, "Pd 4d": {"electrons_per_atom": 9.2, "centre_eV": -3.71, "lower_mark_eV": -4.8, "upper_mark_eV": -2.4}, "Sn 5s": {"electrons_per_atom": 1.3, "centre_eV": -7.71, "lower_mark_eV": -9.2, "upper_mark_eV": -4.3}, "Sn 5p": {"electrons_per_atom": 2.7, "centre_eV": -2.68, "lower_mark_eV": -5.0, "upper_mark_eV": -0.8}}, "states_at_the_fermi_level_per_eV_per_atom": 0.3, "mean_states_per_eV_per_atom_in_ranges_from_the_fermi_level": {"−1.5 to 0 eV": 0.75, "−0.3 to 0 eV": 0.26, "0 to 0.3 eV": 0.49, "0 to 1.5 eV": 0.62}, "shares_at_the_fermi_level_percent": {"La 5d": 42, "Sn 5p": 18, "Ni 3d": 17, "Pd 4d": 4, "La 4f": 3, "Sn 5s": 2, "the rest": 13}, "states_at_the_fermi_level_per_eV_per_atom_of_its_element": {"La 5d": 0.37, "La 4f": 0.031, "Ni 3d": 0.22, "Pd 4d": 0.11, "Sn 5s": 0.021, "Sn 5p": 0.16}}, "ground_state": {"method": "r²SCAN", "program": "our DFT code", "energy_above_hull_meV_per_atom": 42, "magnetic_order": "none"}, "notes_on_the_results": {"notes": ["Within 1.5 eV of the Fermi level the density of states, per eV and atom and averaged over about 0.1 eV, is highest (1.34) at the lower end of that range. Within 1.5 eV of the Fermi level it is lowest (0.26) at −0.15 eV."]}, "run_times": {"this_property": ["Our DFT code, r²SCAN single point with density of states (9 atoms, 324 k-points, 1,600-point k-mesh for the density of states): 33 s on 16 vCPUs (AMD EPYC)."]}}